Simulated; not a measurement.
{"formula": "Co3Sn2", "space_group": "Pnma", "property": "magnetic ground state among collinear orders", "method": {"name": "r²SCAN", "program": "dft", "known_error": "On metals of V to Ni other than oxides and halides in our tests, it told rightly whether a magnet has a net moment or is an antiferromagnet in 82 of 96, made strong magnets' net moments 14% too large on average, and gave moments to 13 of 22 that have no magnetic order."}, "notes": ["The moments are spins alone, and a site's is that within a sphere whose radius is about 0.4 of its atom's shortest bond.", "A label such as Co1 counts that element's sites, in the structure's order.", "The values with spin–orbit coupling rest on a further run, with no atom moved and the spins started along c. All the others leave it out.", "Moments that are too large can reverse the polarisation's sign, as they do in iron.", "r²SCAN puts the magnetic metals Cr, Fe and Co too low in energy beside many of their compounds, so one that has been made can seem unstable, most of all where that element is among its competing phases. r²SCAN puts grey tin, the reference for Sn, about 0.1 eV per atom too far below white tin, the metal (against the real difference in Mehl et al., arXiv:2010.07168). So a metal's formation energy can be about 0.1 eV too high for each Sn atom, as our fit to measured intermetallics also finds, with a wide scatter. That changes its energy above the hull only where elemental Sn is a competing phase.", "In our tests r²SCAN made most magnetic metals' net moments too large, a few by over half. A weak moment can be several times too large, and even a large one may not be real."], "caution": "Some of these results are doubtful; see the notes after them.", "values": {"magnetic_order": "ferromagnetic", "kind_of_order_is_decided_in_this_method": false, "net_moment_μB_per_formula_unit": 4.18, "magnetisation_T": 0.64, "site_moments_μB": {"Co1": 1.31, "Co2": 1.63, "Sn1": -0.06}, "spin_polarisation_at_fermi_level_percent": -52, "with_spin_orbit": {"sizes_of_spin_moments_μB": {"Co": {"from": 1.33, "to": 1.65}}, "net_spin_moment_μB_per_formula_unit": 4.26}, "without_it_on_the_same_k_points": {"sizes_of_spin_moments_μB": {"Co": {"from": 1.33, "to": 1.66}}, "net_spin_moment_μB_per_formula_unit": 4.26}, "list_of_orders": [{"order": "parallel spins", "energy_meV_per_magnetic_atom": 0}, {"order": "spins opposed in none of the Co2–Co2 pairs at 2.46 Å, none of the Co1–Co2 pairs at 2.55 Å, none at 2.61 Å and half at 2.82 Å", "energy_meV_per_magnetic_atom": 7.0}, {"order": "spins opposed in none of the Co2–Co2 pairs at 2.46 Å, none of the Co1–Co2 pairs at 2.55 Å, none at 2.61 Å and all at 2.82 Å", "energy_meV_per_magnetic_atom": 15.4}, {"order": "spins opposed in all of the Co2–Co2 pairs at 2.46 Å, half of the Co1–Co2 pairs at 2.55 Å, half at 2.61 Å and half at 2.82 Å (0.8 to 1.5 μB on Co)", "energy_meV_per_magnetic_atom": 135}]}, "structure": {"cell": {"a": 7.164, "b": 5.124, "c": 8.342}, "sites": [["Co", "4c", 0.0877, 0.25, 0.1212], ["Co", "8d", 0.2237, 0.5099, 0.8788], ["Sn", "4c", 0.3944, 0.25, 0.651], ["Sn", "4c", 0.4434, 0.25, 0.0968]], "relaxed_in": "r²SCAN", "starting_structure": "a calculated one from the Materials Project"}, "ground_state": {"method": "r²SCAN", "program": "dft", "energy_above_hull_meV_per_atom": 96}, "notes_on_the_results": {"notes": ["By their coarse meshes of k-points, the list's energies can be several meV off.", "The polarisation is averaged over about 0.1 eV, and is negative since it favours the minority spin.", "The magnetic order is undecided, since the lowest states are too close to rank with confidence. One of them has opposed spins and no net moment, and the values are for another.", "This is the lowest state found from 11 collinear starts. The list's distances and energies, per Co, are from rougher runs with fewer k-points, on the structure relaxed from parallel spins. With the full k-points, and relaxed only where that promised a gain, the best other state lies 4.0 meV per Co higher. The list leaves out further states, from +38 up."]}}